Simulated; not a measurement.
{"formula": "SrMgAsH", "space_group": "P4/nmm", "property": "spin–orbit splittings at the band edges", "method": {"name": "r²SCAN with spin–orbit coupling", "program": "dft", "known_error": "In our tests on 11 semiconductors with no atom heavier than tellurium, r²SCAN's split-off energies were typically 5% under the measured ones (in Carrier and Wei, arXiv:cond-mat/0403409), while its gaps are usually too narrow, and its spin splittings have had only one test against measurement (Sakano et al., arXiv:1205.3005)."}, "notes": ["The bands, and so the gap, were made self-consistent with spin–orbit coupling, with no atom moved.", "The crystal has an inversion, which with time reversal keeps every level twofold, so no band's spins are split.", "The remaining notes are on the crystal's structure and ground state.", "The gap in r²SCAN is typically 20 to 30% too narrow, by our tests."], "values": {"r²SCAN_gap_without_the_coupling_eV": 1.68, "r²SCAN_gap_with_the_coupling_eV": 1.64, "valence_top_at": "Z", "conduction_bottom_at": "M", "valence_spin_splitting_meV": 0, "valence_spin_splitting_coefficient_α_eV_Å": 0, "conduction_spin_splitting_meV": 0, "conduction_spin_splitting_coefficient_α_eV_Å": 0}, "structure": {"origin_choice": 2, "cell": {"a": 4.278, "c": 9.008}, "sites": [["Sr", "2c", 0.25, 0.25, 0.3561], ["Mg", "2a", 0.75, 0.25, 0], ["As", "2c", 0.25, 0.25, 0.8237], ["H", "2b", 0.75, 0.25, 0.5]], "relaxed_in": "r²SCAN", "starting_structure": "a calculated one, made by putting other elements into a structure from the Materials Project or the Crystallography Open Database and relaxing it with the learned potential PET-OMat"}, "ground_state": {"method": "r²SCAN", "program": "dft", "energy_above_hull_meV_per_atom": 10, "magnetic_order": "none"}, "notes_on_the_results": {"notes": ["Without the coupling, neither edge is a threefold level that lies clear of the other bands, so no split-off energy is given."]}, "run_times": {"this_property": ["r²SCAN+SOC single point with band energies (8 atoms, 64 k-points, with a search for the band edges over many further k-points): 7 s on 16 vCPUs (Intel Xeon)."]}}